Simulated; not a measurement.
{"formula": "Cu", "space_group": "Fm-3m", "property": "sound speeds, the Debye temperature, and rough estimates of the thermal conductivity", "method": {"name": "Christoffel's equation for sound, starting from the crystal as relaxed in r²SCAN+rVV10", "program": "dft", "run_in": "r²SCAN+rVV10", "by_quantity": ["Debye temperature, longitudinal speed of sound, transverse speed of sound: r²SCAN+rVV10, from the elastic constants"], "in_general": "The elastic constants, from strained cells in the ground state's own method, give the speeds and the Debye temperature. Cahill's model gives the conductivity of a glass, and Slack's formula a rough one for the crystal, with no scattering calculated and the anharmonicity guessed from Poisson's ratio. In our test on 51 measured crystals, with r²SCAN's elastic constants, Slack's was typically off by a factor of 2.6, either way. The ground state's own program gives the stresses. Our own scripts fit the elastic constants to them, and apply the published formulas."}, "structure": {"cell": {"a": 3.561}, "sites": [["Cu", "4a", 0, 0, 0]], "relaxed_in": "r²SCAN+rVV10", "starting_structure": "a measured one from the Crystallography Open Database"}, "values": {"longitudinal_sound_speed_of_a_polycrystal_in_km/s": 5.2, "shear_sound_speed_of_a_polycrystal_in_km/s": 2.54, "Debye_mean_of_the_sound_speeds_in_km/s": 2.8, "highest_sound_speed_in_any_direction_in_km/s": 5.67, "lowest_sound_speed_in_any_direction_in_km/s": 1.79, "acoustic_impedance_of_a_polycrystal_in_MRayl": 48.6, "Debye_temperature_from_the_elastic_constants_in_K": 371, "least_lattice_thermal_conductivity_at_300_K_by_Cahill's_model_in_W/(m_K)": 1.0, "lattice_thermal_conductivity_at_300_K_by_Slack's_formula_in_W/(m_K)": null}, "notes_on_the_results": {"notes": ["Sound, from the elastic constants by the DFT code's r²SCAN+rVV10: in a polycrystal 5.20 km/s lengthwise and 2.54 in shear, from a bulk modulus of 172 GPa, a shear modulus of 60.5 GPa and a density of 9.35 g/cm³. Its acoustic impedance is 48.6 MRayl.", "The three waves' speeds in km/s are 4.76, 3.22 and 3.22 along a. Over all directions they range from 1.79 to 5.67.", "Debye temperature: 371 K, from a mean speed of 2.80 km/s, which is over the single crystal's directions and weights the slowest waves most.", "Cahill's model gives 1.00 W/(m K) at 300 K for the conductivity that its lattice would have as a glass, which is roughly the least that it could have.", "In r²SCAN+rVV10 it is a metal, whose electrons carry and scatter heat, so Slack's estimate is left out."]}, "run_times": {"this_calculation": ["r²SCAN+rVV10 relaxation in a fixed cell for the elastic constants, 2 runs (1 atom, 32×32×32 k-mesh, 1 step): 5 to 7 s each on 16 vCPUs (AMD EPYC)."]}}